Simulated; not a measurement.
{"formula": "Ti5Ga2Al", "space_group": "I4/mmm", "property": "orbital make-up of the electronic states", "method": {"name": "r²SCAN, with Löwdin's projections of the states", "program": "our DFT code", "known_error": "In our tests on 61 crystals, our DFT code and VASP agreed within 0.05 eV on a centre and 1 point on a share nine times in ten, but another choice of orbitals often changes a share by 10 to 60% of itself, and typically moves a centre by 0.1 eV, or by 0.3 for an early metal's d and 0.7 for a metal's p."}, "notes": ["Our DFT code projects the states on free atoms' orbitals, made orthogonal by Löwdin's method, and our own script averages over energy, so counts and shares are approximate.", "A shell's centre is the mean energy of the middle 80% of its filled states, over all its element's atoms, and its marks are the means around their 10% and 90% points. Its count includes its share of the bonds, so a formally empty shell has one too.", "Energies are from the Fermi level, and states are counted down to −17 eV. A shell may have gaps between its marks, so its centre is a mean and needn't be a level. Weight in a distant band can pull a mark far out, and the centre too.", "Densities of states are of both spins, and are converged to about 5%, except beside narrow peaks and in dips. Those at the Fermi level are averaged over about 0.1 eV, so beside a steep edge they take in its tail.", "The rest of the states lies in shells that aren't named, such as most elements' outer s, or in no orbital, as between the atoms. Most metals' empty p shells aren't projected on, so their neighbours' counts and shares take in part of that weight."], "values": {"filled_shells": {"Ti 3d": {"electrons_per_atom": 2.9, "centre_eV": -1.28, "lower_mark_eV": -3.6, "upper_mark_eV": -0.2}, "Ga 4s": {"electrons_per_atom": 1.1, "centre_eV": -6.89, "lower_mark_eV": -9.6, "upper_mark_eV": -3.1}, "Ga 4p": {"electrons_per_atom": 2.4, "centre_eV": -3.19, "lower_mark_eV": -7.5, "upper_mark_eV": -1.0}, "Al 3p": {"electrons_per_atom": 2.6, "centre_eV": -2.43, "lower_mark_eV": -4.3, "upper_mark_eV": -1.0}}, "states_at_the_fermi_level_per_eV_per_atom": 1.04, "mean_states_per_eV_per_atom_in_ranges_from_the_fermi_level": {"−1.5 to 0 eV": 0.9, "−0.3 to 0 eV": 1.07, "0 to 0.3 eV": 0.83, "0 to 1.5 eV": 0.82}, "shares_at_the_fermi_level_percent": {"Ti 3d": 78, "Ga 4p": 8, "Al 3p": 5, "Ga 4s": 1, "the rest": 8}, "states_at_the_fermi_level_per_eV_per_atom_of_its_element": {"Ti 3d": 1.31, "Ga 4s": 0.029, "Ga 4p": 0.34, "Al 3p": 0.4}}, "structure": {"cell": {"a": 4.005, "c": 16.011}, "sites": [["Ti", "2a", 0, 0, 0], ["Ti", "8g", 0, 0.5, 0.1289], ["Ga", "4e", 0, 0, 0.2496], ["Al", "2b", 0, 0, 0.5]], "relaxed_in": "r²SCAN", "starting_structure": "a calculated one from the Alexandria database"}, "ground_state": {"method": "r²SCAN", "program": "our DFT code", "energy_above_hull_meV_per_atom": 64, "magnetic_order": "none"}, "notes_on_the_results": {"notes": ["Within 1.5 eV of the Fermi level the density of states, per eV and atom and averaged over about 0.1 eV, is highest (1.24) at −0.70 eV. It stays above half of that from −1.23 to +0.78 eV. Within 1.5 eV of the Fermi level it is lowest (0.46) at −1.35 eV."]}, "run_times": {"this_property": ["Our DFT code, r²SCAN single point with density of states (8 atoms, 9×9×9 k-mesh, 17×17×17 k-mesh for the density of states): 16 s on 16 vCPUs (AMD EPYC)."]}}